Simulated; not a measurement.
{"formula": "YIr2", "space_group": "P6_3/mmc", "property": "relaxed structure and formation energy", "method": {"name": "r²SCAN", "program": "dft", "known_error": "On alloys and other crystals with few anions or none in our tests, it missed measured formation enthalpies by 0.05 eV per atom and volumes by 1.5% on average. Its competing phases and elements may have used any of our builds. Put on one zero, their energies agreed within 0.13 meV per atom in nine of ten, but about one magnetic run in fifty ended in another state."}, "notes": ["A learned potential took the relaxation's first steps, and DFT finished it. No distortion of lower symmetry was looked for, except any that an order of spins or orbitals brings, so the crystal may be unstable against one.", "The values with spin–orbit coupling rest on a further run, with no atom moved. All the others leave it out.", "The hull is built from a list of measured and predicted phases of these elements, in the same method. Most of those were relaxed by a learned potential and then loosely by DFT, which in a few left the potential's cell as it was.", "In our tests the cohesive energies of 22 transition metals missed by 0.4 eV per atom on average, and a compound carries its elements' errors in proportion.", "A label such as Ir1 counts that element's sites, in the structure's order.", "The formation energy is relative to hcp Y (ferromagnetic in r²SCAN, unlike the real metal; the moments lower that metal by about 40 meV per Y atom) and fcc Ir."], "caution": "Some of these results are doubtful; see the notes after them.", "structure": {"cell": {"a": 5.332, "c": 8.679}, "sites": [["Y", "4f", "1/3", "2/3", 0.0677], ["Ir", "2a", 0, 0, 0], ["Ir", "6h", 0.8302, 0.6604, 0.25]], "relaxed_in": "r²SCAN", "before_relaxation": {"source": "a calculated one from the Alexandria database", "space_group": "P6_3/mmc", "cell": {"a": 5.368, "c": 8.729}, "sites": [["Y", "4f", "1/3", "2/3", 0.0671], ["Ir", "2a", 0, 0, 0], ["Ir", "6h", 0.8302, 0.6604, 0.25]]}}, "values": {"formation_energy_eV_per_atom": -0.872, "energy_above_hull_meV_per_atom": 0, "cohesive_energy_eV_per_atom": 6.99, "band_gap_eV": 0.0, "states_at_fermi_level_per_eV_per_atom": 0.23, "unenhanced_sommerfeld_coefficient_mJ_per_K2_per_mol_of_atoms": 0.53, "density_g_per_cm3": 14.71, "volume_Å3_per_atom": 17.81, "magnetic_order": "none", "formation_energy_with_spin_orbit_eV_per_atom": -0.876, "band_gap_with_spin_orbit_eV": 0.0, "states_at_fermi_level_with_spin_orbit_per_eV_per_atom": 0.23, "dimensions_of_bonding": 3, "is_polar": false, "nearest_neighbours_Å": {"Ir–Ir": 2.62, "Y–Ir": 3.1}, "neighbours": {"Y": "12 Ir (6 at 3.10, 3 at 3.13 and 3 at 3.14 Å) and 4 Y (1 at 3.16 and 3 at 3.29 Å)", "Ir1": "6 Ir at 2.68 Å and 6 Y at 3.13 Å [icosahedron]", "Ir2": "6 Ir (2 at 2.62, 2 at 2.68 and 2 at 2.72 Å) and 6 Y (4 at 3.10 and 2 at 3.14 Å) [icosahedron]"}, "lowest_mixture_of_other_formulas": [{"formula": "YIr3", "space_group": "P6_3/mmc", "share_of_atoms": 0.667, "formation_energy_eV_per_atom": -0.651, "structure_is_by_analogy": true}, {"formula": "YIr", "space_group": "Pm-3m", "share_of_atoms": 0.333, "formation_energy_eV_per_atom": -0.863, "structure_is_from": "the Materials Project"}], "energy_above_that_mixture_meV_per_atom": -151}, "measured": ["Measured on Ir2Y (Fd-3m): band gap 0 eV (a metal, no gap).", "Measured on YIr2 (Fd-3m): formation enthalpy -178 kJ/mol (give or take 0.029, by direct-synthesis calorimetry).", "Measured on YIr2 (Fd-3m): formation enthalpy -178.2 kJ/mol, or -0.6156 eV/atom (powder, direct synthesis calorimetry at 1473 K).", "Measured on YIr2 (Fd-3m): volume 17.58 Å³/atom (diffraction).", "Measured on YIr2 (Fd-3m): volume 17.75 Å³/atom (diffraction)."], "notes_on_the_results": {"notes": ["The states at the Fermi level are averaged over about 0.1 eV. Its bands overlap so little that this average may be what gives it most of them, so they and the Sommerfeld coefficient are only rough.", "Another structure of this formula, a measured one (COD 2310885) in space group Fd-3m, is level with the crystal, and has nearly the same volume.", "No lower state came from starting with parallel spins.", "It has no gap, as the valence and conduction bands overlap, by at least 0.20 eV.", "With spin–orbit coupling it has no gap, as the valence and conduction bands overlap by at least 0.12 eV. Without it there is none, as they overlap by at least 0.20 eV. The two overlaps come from different k-points, so a change in them needn't all be the coupling's."]}, "run_times": {"relaxation_and_ground_state": ["The learned potential PET-MAD, first guess at the structure, which DFT may not use (12 atoms): 14 s on 4 vCPUs (AMD EPYC).", "r²SCAN single point, 5 runs (12 atoms): from 6 s (75 k-points, spin-polarised) to 13 s (600 k-points) on 4 vCPUs (AMD EPYC), summing to 45 s.", "r²SCAN relaxation (12 atoms, 245 k-points, 5 steps): 9 s on 16 vCPUs (Intel Xeon).", "r²SCAN single point with band energies, 2 runs (12 atoms, 320 k-points): 9 s (bands at 112 k-points) and 15 s (bands at 302 k-points) on 16 vCPUs.", "r²SCAN single point with band energies, 2 runs (12 atoms, 320 k-points): 8 s (bands at 31 k-points) and 10 s (bands at 49 k-points) on 4 vCPUs (AMD EPYC).", "r²SCAN single point with density of states (12 atoms, 144 k-points, 1,152-point k-mesh for the density of states): 7 s on 16 vCPUs (AMD EPYC).", "r²SCAN+SOC single point with density of states (12 atoms, 144 k-points, 1,152-point k-mesh for the density of states): 30 s on 16 vCPUs (Intel Xeon).", "r²SCAN+SOC single point with band energies (12 atoms, 144 k-points, bands at 11 k-points): 13 s on 16 vCPUs (Intel Xeon).", "Together these used 27 vCPU-minutes."]}}